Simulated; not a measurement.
{"material": "TaAl₃ on GaAs(001)", "family": "metallic compounds on III–V and II–VI semiconductors", "design": {"semiconductor": "GaAs", "face": "(001)", "contact": "TaAl3"}, "name": "TaAl₃ on GaAs(001)", "semiconductor": "GaAs", "semiconductor_face": "(001)", "contact": "TaAl3", "contact_structure": "relaxed from COD 4312726", "contact_space_group": "I4/mmm", "spin": "none, so any magnetic order is left out", "terminating_element": null, "segregated_element": null, "method": "Periodic cells of alternating semiconductor and contact, each with two interfaces and its own orientation of the contact, which takes the strain. The learned potential PET-MAD chose each cell's endings and arrangement. Our DFT code then relaxed all but the semiconductor's middle in r²SCAN (PAW, 480 eV). A barrier joins r²SCAN's Fermi level to the bulk's HSE06 band edges through the electrostatic potential in that middle, with spin–orbit coupling in the valence edge. It and the interface energy are means of the cell's two interfaces. The interface energy is against the bulk semiconductor and the strained contact, whose strain energy is the learned potential's, at the chemical potentials given, which are in the middle of any range that is left free, and against the pure element for any added atoms. That with no reservoir has each cell at the potentials that favour it least, of those that the two crystals allow. A relaxation has settled once its forces are under 0.12 eV/Å and the next step promises under 0.03 eV, or once they are under 0.35 eV/Å and two steps have gained under 0.03 eV.", "check_against_measurements": {"summary": "This method failed its comparison with measurements on such contacts. Against 47 published barriers of cleanly laid contacts on III–V crystals, nearly all pure metals and two on an antimony-covered face, it was 0.30 eV off (root mean square), and 0.19 eV too low on average. The difference between two contacts on one crystal was 0.22 eV off, which is worse than the 0.17 eV of predicting none, though the difference between two semiconductors under one metal did beat that. These compounds, the ordered alloys and interface energies are unchecked. So these values are this method's, and aren't known to be a real contact's.", "properties": {}}, "notes": ["arsenic's chemical potential is against its layers as r²SCAN relaxed them, which lie much further apart than in grey arsenic", "every interface is clean and at 0 K; the search lets the outer 3 to 4 Å of each crystal mix, which for a reactive metal can take up most or all of the contact, as that may be only 11 Å thick", "the search is short and can miss the lowest arrangement, and the barriers have no image lowering or band bending", "the k-mesh is shifted to leave out the zone's centre, so states at a band's very edge aren't sampled; a negative barrier means that the Fermi level lies in the band, and its size is rough", "VASP supplied the band edges' small steps from the k-mesh to the true extrema, and the spin–orbit shift"], "caution": "Some of these results are doubtful; see the notes after them.", "electron_barrier_eV": 0.3, "hole_barrier_eV": 0.92, "hse06_band_gap_eV": 1.23, "interface_energy_J_per_m2": 0.93, "interface_energy_with_no_reservoir_J_per_m2": 1.35, "values_are": "means over the cells", "cells_without_a_result": 0, "barrier_standard_error_eV": 0.13, "barrier_standard_error_is": "from these cells' scatter", "chemical_potentials_against_the_elements_eV": {"Ga": -0.45, "As": -0.45, "Ta": -0.74, "Al": -0.25}, "cells": [{"contact_face": "(001)", "contact_strains_percent": [4.5, 4.5], "area_angstrom2": 64.3, "formula": "Al44As36Ga32Ta12", "electron_barrier_eV": 0.06, "hole_barrier_eV": 1.16, "interface_energy_J_per_m2": 0.96, "k_mesh": [4, 4, 1], "largest_force_eV_per_angstrom": 0.084, "relaxation_settled": true, "thickest_mixed_layer_angstrom": 0.0, "contact_atoms": 56, "contact_atoms_over_3.6_angstrom_from_the_semiconductors": 40, "structure_from_the_learned_potential": {"lattice_angstrom": [[8.019, 0.0, 0.0], [0.0, 8.019, 0.0], [3.993, 0.005, 38.736]], "species": ["Al", "Al", "Al", "Al", "Ta", "Ta", "Ta", "Ta", "Al", "Al", "Al", "Al", "Al", "Al", "Al", "Al", "As", "As", "As", "As", "Ga", "Ga", "Ga", "Ga", "As", "As", "As", "As", "Ga", "Ga", "Ga", "Ga", "As", "As", "As", "As", "Ga", "Ga", "Ga", "Ga", "As", "As", "As", "As", "Ga", "Ga", "Ga", "Ga", "As", "As", "As", "As", "Ga", "Ga", "Ga", "Ga", "As", "As", "As", "As", "Ga", "Ga", "Ga", "Ga", "As", "As", "As", "As", "Ga", "Ga", "Ga", "Ga", "As", "As", "As", "As", "Ga", "Ga", "Ga", "Ga", "As", "As", "As", "As", "Al", "Al", "Al", "Al", "Al", "Al", "Al", "Al", "Ta", "Ta", "Ta", "Ta", "Al", "Al", "Al", "Al", "Al", "Al", "Al", "Al", "Al", "Al", "Al", "Al", "Ta", "Ta", "Ta", "Ta", "Al", "Al", "Al", "Al", "Al", "Al", "Al", "Al", "Al", "Al", "Al", "Al"], "cartesian_positions_angstrom": [[0.016, 2.001, -15.319], [0.016, 6.011, -15.319], [4.026, 2.001, -15.319], [4.026, 6.011, -15.318], [2.02, 4.006, -15.113], [6.029, 4.006, -15.113], [6.029, 8.016, -15.112], [2.02, 8.016, -15.112], [2.018, 2.002, -13.309], [6.028, 2.002, -13.309], [6.028, 6.011, -13.308], [2.018, 6.011, -13.308], [0.016, 4.004, -13.169], [0.016, 8.013, -13.169], [4.025, 8.013, -13.168], [4.025, 4.004, -13.169], [0.003, 6.004, -11.5], [0.003, 1.995, -11.5], [4.013, 1.995, -11.499], [4.013, 6.004, -11.499], [6.017, 2.0, -9.923], [6.016, 6.011, -9.923], [2.006, 2.0, -9.923], [2.006, 6.011, -9.923], [6.014, 4.005, -8.537], [2.007, 4.006, -8.537], [6.015, 8.015, -8.535], [2.007, 8.015, -8.535], [0.0, 4.008, -7.09], [4.01, 4.008, -7.089], [4.01, -0.002, -7.088], [8.02, -0.002, -7.089], [4.01, 6.012, -5.689], [4.01, 2.003, -5.689], [8.02, 6.012, -5.69], [8.02, 2.003, -5.69], [6.015, 2.005, -4.253], [6.015, 6.015, -4.253], [2.005, 2.005, -4.253], [2.005, 6.015, -4.253], [6.015, 4.01, -2.835], [6.015, 0.0, -2.835], [2.005, 4.01, -2.835], [2.005, 0.0, -2.835], [0.0, 0.0, -1.418], [0.0, 4.01, -1.418], [4.01, 0.0, -1.418], [4.01, 4.01, -1.418], [0.0, 2.005, 0.0], [0.0, 6.015, 0.0], [4.01, 2.005, 0.0], [4.01, 6.015, 0.0], [2.005, 6.015, 1.418], [2.005, 2.005, 1.418], [6.015, 6.015, 1.418], [6.015, 2.005, 1.418], [2.005, 0.0, 2.835], [2.005, 4.01, 2.835], [6.015, 0.0, 2.835], [6.015, 4.01, 2.835], [4.01, 4.01, 4.253], [4.01, 0.0, 4.253], [8.019, 4.01, 4.253], [8.019, 0.0, 4.253], [4.01, 6.014, 5.689], [4.01, 2.004, 5.688], [8.019, 6.014, 5.689], [8.019, 2.004, 5.688], [6.014, 2.007, 7.088], [2.004, 2.007, 7.087], [6.014, 6.016, 7.089], [2.005, 6.017, 7.089], [2.006, 0.002, 8.535], [6.015, 4.011, 8.536], [6.015, 8.022, 8.535], [2.006, 4.01, 8.535], [0.001, 0.002, 9.922], [0.001, 4.012, 9.922], [4.01, 4.012, 9.922], [4.01, 8.021, 9.922], [0.001, 6.015, 11.5], [4.011, 2.005, 11.5], [0.002, 2.005, 11.5], [4.012, 6.015, 11.501], [2.006, 6.014, 13.171], [6.016, 6.014, 13.171], [2.007, 2.004, 13.171], [6.016, 2.005, 13.171], [0.002, 8.018, 13.312], [0.002, 4.009, 13.312], [4.012, 4.009, 13.312], [4.012, 8.018, 13.312], [2.006, 0.003, 15.118], [6.016, 4.013, 15.118], [2.006, 4.013, 15.118], [6.016, 0.003, 15.118], [0.003, 6.016, 15.322], [0.003, 2.006, 15.322], [4.013, 6.016, 15.322], [4.013, 2.006, 15.322], [0.002, 4.013, 17.314], [0.002, 0.004, 17.314], [4.012, 4.013, 17.314], [4.012, 0.004, 17.314], [6.015, 2.007, 17.311], [6.015, 6.017, 17.311], [2.006, 2.007, 17.311], [2.006, 6.017, 17.311], [4.01, 6.017, 19.372], [4.01, 2.007, 19.372], [0.0, 6.017, 19.372], [0.0, 2.007, 19.372], [6.016, 4.011, 19.372], [6.016, 8.021, 19.372], [2.006, 4.011, 19.372], [2.006, 8.021, 19.372], [6.017, 6.019, 21.424], [6.017, 2.009, 21.424], [2.007, 6.019, 21.424], [2.007, 2.009, 21.424], [4.01, 4.011, 21.429], [4.01, 8.021, 21.429], [0.0, 4.011, 21.429], [0.0, 8.021, 21.429]]}, "structure_relaxed_in_r2scan": {"lattice_angstrom": [[8.019, 0.0, 0.0], [0.0, 8.019, 0.0], [4.002, 0.006, 38.87]], "species": ["Al", "Al", "Al", "Al", "Ta", "Ta", "Ta", "Ta", "Al", "Al", "Al", "Al", "Al", "Al", "Al", "Al", "As", "As", "As", "As", "Ga", "Ga", "Ga", "Ga", "As", "As", "As", "As", "Ga", "Ga", "Ga", "Ga", "As", "As", "As", "As", "Ga", "Ga", "Ga", "Ga", "As", "As", "As", "As", "Ga", "Ga", "Ga", "Ga", "As", "As", "As", "As", "Ga", "Ga", "Ga", "Ga", "As", "As", "As", "As", "Ga", "Ga", "Ga", "Ga", "As", "As", "As", "As", "Ga", "Ga", "Ga", "Ga", "As", "As", "As", "As", "Ga", "Ga", "Ga", "Ga", "As", "As", "As", "As", "Al", "Al", "Al", "Al", "Al", "Al", "Al", "Al", "Ta", "Ta", "Ta", "Ta", "Al", "Al", "Al", "Al", "Al", "Al", "Al", "Al", "Al", "Al", "Al", "Al", "Ta", "Ta", "Ta", "Ta", "Al", "Al", "Al", "Al", "Al", "Al", "Al", "Al", "Al", "Al", "Al", "Al"], "cartesian_positions_angstrom": [[0.01, 2.004, -15.374], [0.01, 6.014, -15.374], [4.02, 2.004, -15.374], [4.02, 6.014, -15.374], [2.015, 4.009, -15.228], [6.025, 4.009, -15.228], [6.025, 8.018, -15.228], [2.015, 8.018, -15.228], [2.014, 2.004, -13.407], [6.024, 2.004, -13.407], [6.024, 6.014, -13.406], [2.014, 6.014, -13.406], [0.01, 4.008, -13.213], [0.01, 8.018, -13.213], [4.02, 8.018, -13.213], [4.02, 4.008, -13.213], [0.005, 6.011, -11.517], [0.005, 2.001, -11.517], [4.014, 2.002, -11.517], [4.015, 6.011, -11.517], [6.019, 2.003, -9.902], [6.019, 6.013, -9.902], [2.009, 2.003, -9.902], [2.009, 6.013, -9.902], [6.016, 4.008, -8.487], [2.006, 4.008, -8.487], [6.016, 8.018, -8.487], [2.006, 8.018, -8.487], [0.001, 4.009, -7.076], [4.01, 4.009, -7.076], [4.01, -0.001, -7.077], [8.02, -0.001, -7.076], [4.01, 6.014, -5.664], [4.01, 2.004, -5.664], [8.02, 6.014, -5.664], [8.02, 2.004, -5.664], [6.015, 2.005, -4.253], [6.015, 6.015, -4.253], [2.005, 2.005, -4.253], [2.005, 6.015, -4.253], [6.015, 4.01, -2.835], [6.015, 0.0, -2.835], [2.005, 4.01, -2.835], [2.005, 0.0, -2.835], [0.0, 0.0, -1.418], [0.0, 4.01, -1.418], [4.01, 0.0, -1.418], [4.01, 4.01, -1.418], [0.0, 2.005, 0.0], [0.0, 6.015, 0.0], [4.01, 2.005, 0.0], [4.01, 6.015, 0.0], [2.005, 6.015, 1.418], [2.005, 2.005, 1.418], [6.015, 6.015, 1.418], [6.015, 2.005, 1.418], [2.005, 0.0, 2.835], [2.005, 4.01, 2.835], [6.015, 0.0, 2.835], [6.015, 4.01, 2.835], [4.01, 4.01, 4.253], [4.01, 0.0, 4.253], [8.019, 4.01, 4.253], [8.019, 0.0, 4.253], [4.011, 6.015, 5.66], [4.011, 2.005, 5.66], [8.02, 6.015, 5.66], [8.02, 2.005, 5.66], [6.016, 2.007, 7.07], [2.006, 2.007, 7.07], [6.016, 6.016, 7.07], [2.006, 6.016, 7.07], [2.007, 0.002, 8.477], [6.017, 4.012, 8.477], [6.017, 8.021, 8.477], [2.007, 4.012, 8.477], [0.002, 0.003, 9.888], [0.003, 4.013, 9.888], [4.012, 4.013, 9.888], [4.012, 8.022, 9.888], [0.003, 6.018, 11.494], [4.013, 2.008, 11.494], [0.003, 2.008, 11.494], [4.013, 6.018, 11.494], [2.008, 6.019, 13.186], [6.018, 6.019, 13.186], [2.008, 2.009, 13.186], [6.018, 2.01, 13.186], [0.003, 8.024, 13.378], [0.003, 4.014, 13.378], [4.012, 4.014, 13.378], [4.012, 8.024, 13.378], [2.008, 0.005, 15.195], [6.018, 4.015, 15.195], [2.008, 4.015, 15.195], [6.018, 0.005, 15.195], [0.003, 6.019, 15.34], [0.003, 2.01, 15.34], [4.013, 6.019, 15.34], [4.013, 2.01, 15.34], [0.003, 4.015, 17.333], [0.003, 0.006, 17.333], [4.013, 4.015, 17.333], [4.013, 0.006, 17.333], [6.018, 2.01, 17.323], [6.018, 6.02, 17.323], [2.008, 2.01, 17.323], [2.008, 6.02, 17.323], [4.013, 6.021, 19.414], [4.013, 2.011, 19.414], [0.004, 6.021, 19.414], [0.004, 2.011, 19.414], [6.018, 4.015, 19.413], [6.018, 8.025, 19.413], [2.008, 4.015, 19.413], [2.008, 8.025, 19.413], [6.017, 6.02, 21.496], [6.017, 2.01, 21.496], [2.007, 6.02, 21.496], [2.007, 2.01, 21.496], [4.012, 4.015, 21.506], [4.012, 8.025, 21.506], [0.002, 4.015, 21.506], [0.002, 8.025, 21.506]]}}, {"contact_face": "(001)", "contact_strains_percent": [4.5, 4.5], "area_angstrom2": 80.4, "formula": "Al55As45Ga40Ta15", "electron_barrier_eV": 0.49, "hole_barrier_eV": 0.73, "interface_energy_J_per_m2": 0.89, "k_mesh": [4, 4, 1], "largest_force_eV_per_angstrom": 0.07, "relaxation_settled": true, "thickest_mixed_layer_angstrom": 0.0, "contact_atoms": 70, "contact_atoms_over_3.6_angstrom_from_the_semiconductors": 50, "structure_from_the_learned_potential": {"lattice_angstrom": [[4.01, 8.019, 0.0], [-8.019, 4.01, 0.0], [-2.965, -0.327, 39.725]], "species": ["Al", "Al", "Al", "Al", "Al", "Ta", "Ta", "Ta", "Ta", "Ta", "Al", "Al", "Al", "Al", "Al", "Al", "Al", "Al", "Al", "Al", "As", "As", "As", "As", "As", "Ga", "Ga", "Ga", "Ga", "Ga", "As", "As", "As", "As", "As", "Ga", "Ga", "Ga", "Ga", "Ga", "As", "As", "As", "As", "As", "Ga", "Ga", "Ga", "Ga", "Ga", "As", "As", "As", "As", "As", "Ga", "Ga", "Ga", "Ga", "Ga", "As", "As", "As", "As", "As", "Ga", "Ga", "Ga", "Ga", "Ga", "As", "As", "As", "As", "As", "Ga", "Ga", "Ga", "Ga", "Ga", "As", "As", "As", "As", "As", "Ga", "Ga", "Ga", "Ga", "Ga", "As", "As", "As", "As", "As", "Ga", "Ga", "Ga", "Ga", "Ga", "As", "As", "As", "As", "As", "Al", "Al", "Al", "Al", "Al", "Al", "Al", "Al", "Al", "Al", "Ta", "Ta", "Ta", "Ta", "Ta", "Al", "Al", "Al", "Al", "Al", "Al", "Al", "Al", "Al", "Al", "Al", "Al", "Al", "Al", "Al", "Ta", "Ta", "Ta", "Ta", "Ta", "Al", "Al", "Al", "Al", "Al", "Al", "Al", "Al", "Al", "Al", "Al", "Al", "Al", "Al", "Al"], "cartesian_positions_angstrom": [[0.43, 8.325, -15.798], [-0.384, 2.688, -15.777], [-5.2, 9.114, -15.767], [-5.997, 3.487, -15.767], [-2.783, 5.907, -15.757], [3.24, 7.91, -15.668], [-2.385, 8.701, -15.65], [-3.191, 3.118, -15.656], [0.025, 5.504, -15.635], [-5.602, 6.289, -15.584], [-1.991, 1.503, -13.707], [-3.593, 10.299, -13.689], [-1.143, 7.132, -13.679], [1.634, 6.78, -13.67], [-1.569, 4.266, -13.676], [-3.978, 7.518, -13.668], [-0.767, 9.903, -13.664], [1.202, 3.91, -13.656], [-4.389, 4.672, -13.636], [-7.236, 5.057, -13.618], [-2.706, 5.917, -12.144], [-5.276, 9.155, -12.123], [-6.011, 3.374, -12.03], [-0.414, 2.623, -12.01], [0.479, 8.443, -12.0], [-1.998, 1.876, -10.16], [-2.658, 10.213, -9.794], [2.906, 5.914, -9.762], [-2.803, 6.01, -9.714], [-5.221, 6.01, -9.332], [2.087, 7.964, -8.633], [-2.002, 8.077, -8.642], [-2.092, 3.914, -8.635], [1.998, 4.057, -8.461], [-6.043, 4.01, -8.319], [0.014, 7.981, -7.226], [-0.082, 4.036, -7.142], [-3.95, 8.044, -7.064], [-3.966, 3.907, -7.022], [3.947, 8.088, -7.014], [-3.999, 1.906, -5.671], [-3.985, 5.991, -5.678], [-4.011, 10.046, -5.653], [-0.02, 2.066, -5.658], [-0.014, 6.03, -5.719], [2.005, 6.015, -4.253], [-2.005, 2.005, -4.253], [-2.005, 6.015, -4.253], [-2.005, 10.024, -4.253], [-6.015, 6.015, -4.253], [2.005, 8.019, -2.835], [-2.005, 4.01, -2.835], [-2.005, 8.019, -2.835], [-6.015, 4.01, -2.835], [2.005, 4.01, -2.835], [-4.01, 8.019, -1.418], [4.01, 8.019, -1.418], [0.0, 4.01, -1.418], [0.0, 8.019, -1.418], [-4.01, 4.01, -1.418], [-4.01, 10.024, 0.0], [0.0, 2.005, 0.0], [0.0, 6.015, 0.0], [-4.01, 2.005, 0.0], [-4.01, 6.015, 0.0], [-2.005, 6.015, 1.418], [-2.005, 10.024, 1.418], [-6.015, 6.015, 1.418], [2.005, 6.015, 1.418], [-2.005, 2.005, 1.418], [-2.005, 8.019, 2.835], [-6.015, 4.01, 2.835], [2.005, 4.01, 2.835], [2.005, 8.019, 2.835], [-2.005, 4.01, 2.835], [0.0, 4.01, 4.253], [0.0, 8.019, 4.253], [-4.01, 4.01, 4.253], [-4.01, 8.019, 4.253], [0.0, 0.0, 4.253], [-0.024, 5.99, 5.676], [-3.947, 2.024, 5.658], [-4.108, 6.004, 5.673], [-3.986, 10.026, 5.652], [0.015, 2.019, 5.719], [-1.936, 10.09, 7.015], [-2.109, 5.98, 7.023], [2.027, 5.962, 7.06], [-1.978, 2.091, 7.143], [-6.055, 6.005, 7.228], [-2.0, 8.052, 8.323], [2.052, 8.03, 8.457], [-2.1, 4.105, 8.634], [-6.071, 3.931, 8.63], [-5.96, 8.026, 8.641], [-0.003, 7.243, 9.357], [-0.008, 4.821, 9.718], [-4.111, 11.131, 9.758], [-3.824, 8.674, 9.794], [-4.138, 4.0, 10.156], [-3.413, 2.402, 12.002], [-5.606, 5.52, 11.997], [-2.664, 8.0, 12.029], [3.122, 7.267, 12.121], [-0.113, 4.694, 12.145], [-0.981, 9.229, 13.617], [-1.36, 6.378, 13.638], [1.886, 8.808, 13.657], [-4.152, 6.768, 13.665], [1.482, 5.968, 13.67], [-1.771, 3.558, 13.674], [-7.276, 4.368, 13.67], [1.099, 3.135, 13.682], [-3.756, 9.595, 13.691], [-4.532, 3.981, 13.705], [0.252, 7.598, 15.586], [-0.531, 1.97, 15.638], [-2.918, 5.184, 15.658], [-5.355, 8.391, 15.655], [-2.136, 10.785, 15.672], [-0.131, 4.778, 15.762], [-2.551, 7.989, 15.77], [3.075, 7.195, 15.771], [-3.349, 2.377, 15.78], [-5.732, 5.574, 15.802], [-4.141, 6.786, 17.804], [1.464, 5.984, 17.785], [-0.94, 9.187, 17.792], [-7.354, 4.377, 17.8], [-1.733, 3.575, 17.796], [-4.539, 3.975, 17.807], [1.066, 3.174, 17.798], [-1.335, 6.385, 17.79], [-3.747, 9.591, 17.801], [1.869, 8.793, 17.786], [-0.136, 4.774, 19.866], [-2.54, 7.983, 19.863], [3.069, 7.185, 19.862], [-3.339, 2.368, 19.866], [-5.751, 5.579, 19.874], [-2.942, 5.177, 19.869], [-5.351, 8.387, 19.867], [0.265, 7.583, 19.86], [-2.141, 10.793, 19.868], [-0.537, 1.971, 19.871], [-1.334, 6.38, 21.928], [-3.747, 9.592, 21.924], [1.872, 8.783, 21.934], [-4.545, 3.98, 21.933], [1.065, 3.168, 21.944], [-1.741, 3.572, 21.943], [-4.145, 6.781, 21.933], [1.468, 5.978, 21.926], [-0.933, 9.194, 21.922], [-7.356, 4.381, 21.94]]}, "structure_relaxed_in_r2scan": {"lattice_angstrom": [[4.01, 8.019, 0.0], [-8.019, 4.01, 0.0], [-2.968, -0.305, 39.698]], "species": ["Al", "Al", "Al", "Al", "Al", "Ta", "Ta", "Ta", "Ta", "Ta", "Al", "Al", "Al", "Al", "Al", "Al", "Al", "Al", "Al", "Al", "As", "As", "As", "As", "As", "Ga", "Ga", "Ga", "Ga", "Ga", "As", "As", "As", "As", "As", "Ga", "Ga", "Ga", "Ga", "Ga", "As", "As", "As", "As", "As", "Ga", "Ga", "Ga", "Ga", "Ga", "As", "As", "As", "As", "As", "Ga", "Ga", "Ga", "Ga", "Ga", "As", "As", "As", "As", "As", "Ga", "Ga", "Ga", "Ga", "Ga", "As", "As", "As", "As", "As", "Ga", "Ga", "Ga", "Ga", "Ga", "As", "As", "As", "As", "As", "Ga", "Ga", "Ga", "Ga", "Ga", "As", "As", "As", "As", "As", "Ga", "Ga", "Ga", "Ga", "Ga", "As", "As", "As", "As", "As", "Al", "Al", "Al", "Al", "Al", "Al", "Al", "Al", "Al", "Al", "Ta", "Ta", "Ta", "Ta", "Ta", "Al", "Al", "Al", "Al", "Al", "Al", "Al", "Al", "Al", "Al", "Al", "Al", "Al", "Al", "Al", "Ta", "Ta", "Ta", "Ta", "Ta", "Al", "Al", "Al", "Al", "Al", "Al", "Al", "Al", "Al", "Al", "Al", "Al", "Al", "Al", "Al"], "cartesian_positions_angstrom": [[0.426, 8.296, -15.804], [-0.378, 2.678, -15.785], [-5.203, 9.089, -15.764], [-5.997, 3.472, -15.782], [-2.782, 5.89, -15.763], [3.24, 7.89, -15.67], [-2.383, 8.699, -15.66], [-3.199, 3.089, -15.664], [0.018, 5.484, -15.665], [-5.592, 6.256, -15.607], [-1.991, 1.479, -13.698], [-3.595, 10.298, -13.69], [-1.146, 7.112, -13.705], [1.616, 6.736, -13.691], [-1.559, 4.251, -13.691], [-3.975, 7.5, -13.679], [-0.771, 9.879, -13.667], [1.21, 3.889, -13.687], [-4.378, 4.653, -13.654], [-7.239, 5.06, -13.627], [-2.713, 5.902, -12.144], [-5.264, 9.135, -12.116], [-6.0, 3.39, -12.025], [-0.414, 2.65, -12.021], [0.452, 8.382, -12.021], [-2.149, 1.924, -10.188], [-2.664, 10.217, -9.779], [2.906, 5.961, -9.739], [-2.794, 6.012, -9.694], [-5.215, 6.019, -9.337], [2.075, 8.004, -8.616], [-1.987, 8.083, -8.637], [-2.068, 3.941, -8.605], [1.991, 4.081, -8.464], [-6.029, 4.013, -8.307], [0.027, 7.982, -7.209], [-0.074, 4.054, -7.13], [-3.952, 8.053, -7.065], [-3.947, 3.925, -7.016], [3.944, 8.094, -7.021], [-3.998, 1.917, -5.668], [-3.988, 6.004, -5.672], [-4.014, 10.055, -5.65], [-0.017, 2.075, -5.656], [-0.01, 6.036, -5.697], [2.005, 6.015, -4.253], [-2.005, 2.005, -4.253], [-2.005, 6.015, -4.253], [-2.005, 10.024, -4.253], [-6.015, 6.015, -4.253], [2.005, 8.019, -2.835], [-2.005, 4.01, -2.835], [-2.005, 8.019, -2.835], [-6.015, 4.01, -2.835], [2.005, 4.01, -2.835], [-4.01, 8.019, -1.418], [4.01, 8.019, -1.418], [0.0, 4.01, -1.418], [0.0, 8.019, -1.418], [-4.01, 4.01, -1.418], [-4.01, 10.024, 0.0], [0.0, 2.005, 0.0], [0.0, 6.015, 0.0], [-4.01, 2.005, 0.0], [-4.01, 6.015, 0.0], [-2.005, 6.015, 1.418], [-2.005, 10.024, 1.418], [-6.015, 6.015, 1.418], [2.005, 6.015, 1.418], [-2.005, 2.005, 1.418], [-2.005, 8.019, 2.835], [-6.015, 4.01, 2.835], [2.005, 4.01, 2.835], [2.005, 8.019, 2.835], [-2.005, 4.01, 2.835], [0.0, 4.01, 4.253], [0.0, 8.019, 4.253], [-4.01, 4.01, 4.253], [-4.01, 8.019, 4.253], [0.0, 0.0, 4.253], [-0.011, 5.992, 5.672], [-3.94, 2.021, 5.657], [-4.099, 6.004, 5.669], [-3.98, 10.028, 5.651], [0.022, 2.015, 5.697], [-1.93, 10.088, 7.022], [-2.09, 5.951, 7.017], [2.037, 5.956, 7.066], [-1.96, 2.078, 7.13], [-6.053, 5.986, 7.211], [-2.001, 8.033, 8.31], [2.077, 8.032, 8.464], [-2.074, 4.071, 8.606], [-6.03, 3.937, 8.616], [-5.953, 8.002, 8.639], [0.006, 7.22, 9.341], [-0.005, 4.798, 9.699], [-4.063, 11.124, 9.74], [-3.819, 8.675, 9.781], [-4.092, 4.153, 10.192], [-3.376, 2.404, 12.025], [-5.665, 5.55, 12.027], [-2.639, 7.99, 12.029], [3.108, 7.254, 12.119], [-0.126, 4.703, 12.149], [-0.967, 9.228, 13.63], [-1.374, 6.368, 13.658], [1.873, 8.801, 13.691], [-4.168, 6.772, 13.672], [1.473, 5.966, 13.682], [-1.777, 3.55, 13.694], [-7.312, 4.386, 13.696], [1.085, 3.136, 13.708], [-3.75, 9.596, 13.694], [-4.55, 3.981, 13.7], [0.23, 7.581, 15.612], [-0.542, 1.972, 15.668], [-2.939, 5.189, 15.667], [-5.35, 8.387, 15.665], [-2.145, 10.779, 15.677], [-0.139, 4.772, 15.767], [-2.555, 7.988, 15.785], [3.062, 7.193, 15.769], [-3.347, 2.368, 15.789], [-5.751, 5.574, 15.806], [-4.148, 6.785, 17.79], [1.456, 5.979, 17.77], [-0.944, 9.183, 17.783], [-7.362, 4.372, 17.783], [-1.739, 3.574, 17.779], [-4.547, 3.97, 17.789], [1.057, 3.178, 17.783], [-1.34, 6.376, 17.777], [-3.753, 9.59, 17.783], [1.864, 8.787, 17.773], [-0.14, 4.771, 19.854], [-2.548, 7.98, 19.852], [3.063, 7.186, 19.848], [-3.338, 2.364, 19.852], [-5.758, 5.583, 19.852], [-2.946, 5.175, 19.85], [-5.354, 8.388, 19.851], [0.261, 7.578, 19.85], [-2.147, 10.79, 19.853], [-0.54, 1.969, 19.854], [-1.338, 6.372, 21.92], [-3.753, 9.594, 21.91], [1.867, 8.784, 21.923], [-4.553, 3.98, 21.92], [1.062, 3.169, 21.934], [-1.743, 3.572, 21.931], [-4.156, 6.778, 21.919], [1.462, 5.976, 21.919], [-0.937, 9.191, 21.912], [-7.356, 4.381, 21.925]]}}, {"contact_face": "(100)", "contact_strains_percent": [4.5, -5.7], "area_angstrom2": 64.3, "formula": "Al42As36Ga32Ta13", "electron_barrier_eV": 0.35, "hole_barrier_eV": 0.88, "interface_energy_J_per_m2": 0.93, "rough_electron_barriers_at_the_semiconductors_upper_and_lower_faces_from_the_field_in_its_middle_eV": [0.1, 0.6], "k_mesh": [4, 4, 1], "largest_force_eV_per_angstrom": 0.034, "relaxation_settled": true, "thickest_mixed_layer_angstrom": 0.0, "contact_atoms": 55, "contact_atoms_over_3.6_angstrom_from_the_semiconductors": 40, "structure_from_the_learned_potential": {"lattice_angstrom": [[8.019, 0.0, 0.0], [0.0, 8.019, 0.0], [-4.018, 0.008, 37.898]], "species": ["Al", "Al", "Al", "Al", "Al", "Al", "Ta", "Ta", "Ta", "Ta", "Al", "Al", "Al", "Al", "Al", "Al", "As", "As", "As", "As", "Ga", "Ga", "Ga", "Ga", "As", "As", "As", "As", "Ga", "Ga", "Ga", "Ga", "As", "As", "As", "As", "Ga", "Ga", "Ga", "Ga", "As", "As", "As", "As", "Ga", "Ga", "Ga", "Ga", "As", "As", "As", "As", "Ga", "Ga", "Ga", "Ga", "As", "As", "As", "As", "Ga", "Ga", "Ga", "Ga", "As", "As", "As", "As", "Ga", "Ga", "Ga", "Ga", "As", "As", "As", "As", "Ga", "Ga", "Ga", "Ga", "As", "As", "As", "As", "Al", "Al", "Al", "Al", "Al", "Al", "Ta", "Al", "Al", "Ta", "Ta", "Al", "Al", "Al", "Al", "Al", "Al", "Ta", "Ta", "Al", "Al", "Al", "Al", "Al", "Al", "Ta", "Ta", "Al", "Al", "Al", "Al", "Al", "Al", "Ta", "Ta", "Al", "Al", "Al", "Al"], "cartesian_positions_angstrom": [[6.027, 4.004, -15.2], [2.018, 4.004, -15.2], [4.019, 1.982, -15.193], [0.009, 1.982, -15.192], [0.01, 6.023, -15.192], [4.02, 6.023, -15.193], [6.026, 8.01, -15.125], [2.016, 8.01, -15.125], [0.01, 4.001, -13.337], [4.02, 4.001, -13.34], [6.022, 2.045, -13.328], [2.013, 2.045, -13.328], [6.023, 5.959, -13.323], [2.013, 5.959, -13.323], [0.008, 8.01, -13.04], [4.018, 8.01, -13.041], [-0.0, 5.946, -11.457], [4.01, 5.945, -11.458], [0.003, 2.055, -11.459], [4.013, 2.055, -11.46], [2.007, 1.996, -9.926], [2.005, 6.013, -9.924], [6.015, 6.013, -9.924], [6.017, 1.996, -9.926], [2.006, 4.004, -8.524], [6.016, 4.004, -8.524], [2.007, 8.015, -8.516], [6.016, 8.015, -8.516], [0.001, 4.007, -7.097], [4.01, 4.007, -7.097], [0.001, -0.002, -7.088], [4.011, -0.002, -7.088], [4.01, 6.01, -5.678], [4.01, 2.004, -5.678], [8.02, 6.01, -5.678], [8.02, 2.004, -5.678], [6.015, 2.005, -4.253], [6.015, 6.015, -4.253], [2.005, 2.005, -4.253], [2.005, 6.015, -4.253], [6.015, 4.01, -2.835], [6.015, 0.0, -2.835], [2.005, 4.01, -2.835], [2.005, 0.0, -2.835], [0.0, 0.0, -1.418], [0.0, 4.01, -1.418], [4.01, 0.0, -1.418], [4.01, 4.01, -1.418], [0.0, 2.005, 0.0], [0.0, 6.015, 0.0], [4.01, 2.005, 0.0], [4.01, 6.015, 0.0], [2.005, 6.015, 1.418], [2.005, 2.005, 1.418], [6.015, 6.015, 1.418], [6.015, 2.005, 1.418], [2.005, 0.0, 2.835], [2.005, 4.01, 2.835], [6.015, 0.0, 2.835], [6.015, 4.01, 2.835], [4.01, 4.01, 4.253], [4.01, 0.0, 4.253], [8.019, 4.01, 4.253], [8.019, 0.0, 4.253], [4.01, 6.011, 5.687], [4.01, 2.007, 5.687], [8.018, 6.01, 5.682], [8.018, 2.009, 5.682], [2.001, 2.018, 7.086], [6.016, 2.015, 7.088], [2.002, 6.008, 7.086], [6.016, 6.009, 7.088], [1.956, 8.021, 8.505], [6.058, 8.021, 8.511], [6.032, 4.011, 8.543], [1.99, 4.012, 8.544], [4.003, 0.006, 9.802], [4.012, 4.015, 9.902], [0.0, 4.012, 9.975], [-0.001, 8.021, 9.989], [4.021, 1.974, 11.393], [4.019, 6.052, 11.393], [0.004, 2.021, 11.466], [0.005, 6.0, 11.468], [6.0, 6.015, 13.062], [2.031, 6.014, 13.063], [2.028, 2.003, 13.063], [5.999, 2.002, 13.065], [0.006, 8.02, 13.167], [4.016, 8.019, 13.185], [4.013, 4.007, 13.204], [6.063, 4.011, 14.939], [1.966, 4.01, 14.941], [6.057, 8.019, 15.021], [1.971, 8.019, 15.021], [4.014, 6.009, 15.082], [4.013, 2.012, 15.085], [0.006, 6.023, 15.12], [0.005, 1.999, 15.122], [6.008, 2.01, 16.964], [2.019, 2.01, 16.965], [4.014, 4.01, 16.952], [0.004, 4.01, 16.946], [6.008, 6.013, 16.966], [2.02, 6.012, 16.966], [4.015, 8.022, 16.958], [0.005, 8.022, 16.992], [4.013, 6.013, 18.886], [0.003, 6.02, 18.886], [2.013, 8.019, 18.9], [6.013, 8.019, 18.9], [4.013, 2.009, 18.888], [0.003, 2.002, 18.889], [2.012, 4.012, 18.871], [6.015, 4.012, 18.871], [2.008, 2.003, 20.803], [6.017, 2.003, 20.803], [0.002, 4.01, 20.784], [4.012, 4.009, 20.796], [2.008, 6.018, 20.805], [6.016, 6.018, 20.805], [0.005, 8.022, 20.836], [4.014, 8.022, 20.834]]}, "structure_relaxed_in_r2scan": {"lattice_angstrom": [[8.019, 0.0, 0.0], [0.0, 8.019, 0.0], [-4.008, 0.007, 37.945]], "species": ["Al", "Al", "Al", "Al", "Al", "Al", "Ta", "Ta", "Ta", "Ta", "Al", "Al", "Al", "Al", "Al", "Al", "As", "As", "As", "As", "Ga", "Ga", "Ga", "Ga", "As", "As", "As", "As", "Ga", "Ga", "Ga", "Ga", "As", "As", "As", "As", "Ga", "Ga", "Ga", "Ga", "As", "As", "As", "As", "Ga", "Ga", "Ga", "Ga", "As", "As", "As", "As", "Ga", "Ga", "Ga", "Ga", "As", "As", "As", "As", "Ga", "Ga", "Ga", "Ga", "As", "As", "As", "As", "Ga", "Ga", "Ga", "Ga", "As", "As", "As", "As", "Ga", "Ga", "Ga", "Ga", "As", "As", "As", "As", "Al", "Al", "Al", "Al", "Al", "Al", "Ta", "Al", "Al", "Ta", "Ta", "Al", "Al", "Al", "Al", "Al", "Al", "Ta", "Ta", "Al", "Al", "Al", "Al", "Al", "Al", "Ta", "Ta", "Al", "Al", "Al", "Al", "Al", "Al", "Ta", "Ta", "Al", "Al", "Al", "Al"], "cartesian_positions_angstrom": [[6.016, 4.004, -15.232], [2.012, 4.004, -15.232], [4.014, 1.983, -15.22], [0.004, 1.985, -15.22], [0.004, 6.022, -15.22], [4.014, 6.025, -15.22], [6.018, 8.014, -15.151], [2.01, 8.014, -15.151], [0.004, 4.004, -13.374], [4.014, 4.004, -13.37], [6.02, 2.064, -13.392], [2.008, 2.064, -13.392], [6.02, 5.944, -13.392], [2.008, 5.944, -13.392], [0.004, 8.014, -13.053], [4.014, 8.014, -13.051], [0.003, 5.945, -11.464], [4.013, 5.945, -11.462], [0.003, 2.064, -11.464], [4.013, 2.064, -11.462], [2.008, 1.987, -9.937], [2.008, 6.025, -9.937], [6.018, 6.025, -9.937], [6.018, 1.987, -9.937], [2.006, 4.006, -8.528], [6.017, 4.006, -8.528], [2.006, 8.016, -8.499], [6.016, 8.016, -8.499], [0.002, 4.008, -7.104], [4.011, 4.008, -7.105], [0.002, -0.002, -7.083], [4.011, -0.002, -7.084], [4.01, 6.008, -5.67], [4.01, 2.008, -5.67], [8.02, 6.008, -5.67], [8.02, 2.008, -5.67], [6.015, 2.005, -4.253], [6.015, 6.015, -4.253], [2.005, 2.005, -4.253], [2.005, 6.015, -4.253], [6.015, 4.01, -2.835], [6.015, 0.0, -2.835], [2.005, 4.01, -2.835], [2.005, 0.0, -2.835], [0.0, 0.0, -1.418], [0.0, 4.01, -1.418], [4.01, 0.0, -1.418], [4.01, 4.01, -1.418], [0.0, 2.005, 0.0], [0.0, 6.015, 0.0], [4.01, 2.005, 0.0], [4.01, 6.015, 0.0], [2.005, 6.015, 1.418], [2.005, 2.005, 1.418], [6.015, 6.015, 1.418], [6.015, 2.005, 1.418], [2.005, 0.0, 2.835], [2.005, 4.01, 2.835], [6.015, 0.0, 2.835], [6.015, 4.01, 2.835], [4.01, 4.01, 4.253], [4.01, 0.0, 4.253], [8.019, 4.01, 4.253], [8.019, 0.0, 4.253], [4.011, 6.006, 5.681], [4.011, 2.014, 5.681], [8.021, 5.998, 5.674], [8.021, 2.021, 5.673], [2.004, 2.033, 7.093], [6.019, 2.033, 7.093], [2.004, 5.987, 7.094], [6.019, 5.987, 7.094], [1.945, 8.02, 8.456], [6.079, 8.02, 8.456], [6.006, 4.01, 8.58], [2.02, 4.009, 8.58], [4.012, 0.001, 9.718], [4.013, 4.01, 10.033], [0.003, 4.01, 9.995], [0.003, 8.02, 9.966], [4.016, 1.853, 11.436], [4.015, 6.168, 11.436], [0.006, 2.002, 11.451], [0.005, 6.018, 11.45], [6.003, 6.047, 13.106], [2.028, 6.047, 13.106], [2.028, 1.974, 13.107], [6.003, 1.974, 13.107], [0.006, 8.02, 13.215], [4.016, 8.02, 13.224], [4.015, 4.01, 13.162], [6.099, 4.011, 14.908], [1.931, 4.011, 14.908], [6.057, 8.02, 15.073], [1.974, 8.02, 15.072], [4.015, 6.002, 15.074], [4.015, 2.019, 15.074], [0.006, 6.007, 15.148], [0.006, 2.014, 15.148], [6.011, 2.016, 16.983], [2.02, 2.016, 16.984], [4.016, 4.01, 16.944], [0.006, 4.011, 16.98], [6.011, 6.005, 16.984], [2.02, 6.005, 16.984], [4.016, 8.02, 16.996], [0.006, 8.02, 17.023], [4.016, 6.008, 18.9], [0.006, 6.019, 18.911], [2.014, 8.02, 18.912], [6.018, 8.02, 18.912], [4.016, 2.013, 18.9], [0.006, 2.002, 18.911], [2.015, 4.011, 18.887], [6.016, 4.011, 18.887], [2.012, 2.004, 20.825], [6.019, 2.004, 20.825], [0.006, 4.011, 20.786], [4.016, 4.01, 20.789], [2.012, 6.017, 20.825], [6.019, 6.017, 20.825], [0.006, 8.02, 20.853], [4.016, 8.021, 20.852]]}}], "notes_on_the_results": {"notes": ["in cells 1, 2 and 3 the two interfaces together are rich in the semiconductor's anions, as the search could choose among a face's endings and add atoms; a real contact with fewer to draw on could have another barrier", "at electron barriers under 0.23 eV the Fermi level is inside r²SCAN's own conduction band, whose electrons may hold the barrier up", "the search could add or remove atoms at the chemical potentials given, as if from a reservoir, and the interface energy includes what that gained; had the two crystals been their only source, with pure elements left over, the same cells would give 1.35 J/m², or less if those elements reacted in turn", "the calculated gap is 0.2 to 0.4 eV narrower than the measured one"]}, "run_times": ["structure search with the learned potential PET-MAD, 6 runs (118 to 183 atoms): 561 to 1,086 s each on 16 vCPUs (AMD EPYC, Intel Xeon).", "r²SCAN relaxation in our DFT code, 3 runs (123 to 155 atoms): 151 to 296 s each on 16 vCPUs (Intel Xeon).", "r²SCAN single point in our DFT code (124 atoms): 905 s on 16 vCPUs (Intel Xeon).", "r²SCAN single point in our DFT code (155 atoms): 171 s on 60 vCPUs (Intel Xeon).", "r²SCAN single point in our DFT code (123 atoms): 156 s on 16 vCPUs (AMD EPYC)."]}